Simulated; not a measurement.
{"series": "Films of Al2Ti (space group Cmmm) with diffuse faces", "what_changes": "the face and the current's direction", "about": "These values are gathered from the members' own records, and the series may have further members that aren't given here. A pair of members is compared in the methods that have both. The methods disagree on it if two put it in opposite orders, each by more than any stated margin, and it's otherwise too close to tell if one is within that margin. Signs are counted likewise. A percentage is null where the mean size is within the margin. Agreement between methods doesn't show that they're right.", "quantities": [{"quantity": "the resistivity at 10 nm and 295 K, in µΩ cm", "methods_and_checks": ["Plane-wave PAW DFT, on perfect crystals, each at its functional's own 0 K lattice. Each film or square line is a flawless single crystal at 295 K, with the bulk's bands, and with walls that are assumed to scatter every electron diffusely. Grain boundaries, liners, surface states and confinement are left out, so the narrowest widths only show that model's limit. It's solved in the relaxation-time approximation, in which each state takes the transport time of the nearest patch of the Fermi surface in the bulk's full Boltzmann solution for scattering by phonons. A mean is over 192 evenly spread orientations, as for long grains in series. This model passed its lab check on elemental metals' films. With diffuse faces the main method differed from 16 measured rises in resistivity of thin single-crystal films, of 6 elemental metals and nearly all from one laboratory, by 39% on average (12 too low), where our limit for passing is 50%, and gave about half of the one magnet's. It differed from 12 less certain values by a factor of 1.5 on average. An earlier study of this model missed a stricter limit on more films. Lines are unchecked. No compound has a firm check. The indices count a conventional cell whose a, b and c are 3.91, 12.07 and 3.99 Å."], "members": [{"member": "(001), with the current along [100]", "r²SCAN": 16.6, "PBEsol": 18.1, "RPBE": 19.6}, {"member": "(001), with the current at right angles to [100]", "r²SCAN": 24.7, "PBEsol": 27.9, "RPBE": 29.9}, {"member": "(100), with the current along [001]", "r²SCAN": 33.4, "PBEsol": 34.4, "RPBE": 36.9}, {"member": "(100), with the current at right angles to [001]", "r²SCAN": 32.1, "PBEsol": 34.3, "RPBE": 36.3}, {"member": "(010), with the current along [100]", "r²SCAN": 20.7, "PBEsol": 22.0, "RPBE": 23.6}, {"member": "(010), with the current at right angles to [100]", "r²SCAN": 33.7, "PBEsol": 35.6, "RPBE": 38.2}, {"member": "(110), with the current along [001]", "r²SCAN": 33.2, "PBEsol": 34.3, "RPBE": 36.8}, {"member": "(110), with the current at right angles to [001]", "r²SCAN": 29.1, "PBEsol": 31.3, "RPBE": 33.2}, {"member": "(101), with the current along [10-1]", "r²SCAN": 28.4, "PBEsol": 30.2, "RPBE": 32.2}, {"member": "(101), with the current at right angles to [10-1]", "r²SCAN": 29.6, "PBEsol": 32.3, "RPBE": 34.3}, {"member": "(011), with the current along [100]", "r²SCAN": 17.3, "PBEsol": 18.7, "RPBE": 20.2}, {"member": "(011), with the current at right angles to [100]", "r²SCAN": 25.3, "PBEsol": 28.0, "RPBE": 30.0}, {"member": "(111), with the current along [10-1]", "r²SCAN": 28.2, "PBEsol": 30.0, "RPBE": 32.0}, {"member": "(111), with the current at right angles to [10-1]", "r²SCAN": 28.6, "PBEsol": 31.2, "RPBE": 33.1}], "agreement": {"margin": 0.3, "all methods": {"on_each_member's_sign": {"agree": 14, "disagree": 0}, "on_each_pair's_order": {"agree": 83, "disagree": 0, "too_close_to_tell": 8}}, "PBEsol against r²SCAN": {"on_each_member's_sign": {"agree": 14, "disagree": 0}, "on_each_pair's_order": {"agree": 83, "disagree": 0, "too_close_to_tell": 8}, "mean_difference": 1.96, "mean_absolute_difference_as_percent_of_the_mean_size": 7.2, "mean_absolute_difference_in_changes_between_members_as_percent_of_their_mean_size": 12.2}, "RPBE against r²SCAN": {"on_each_member's_sign": {"agree": 14, "disagree": 0}, "on_each_pair's_order": {"agree": 85, "disagree": 0, "too_close_to_tell": 6}, "mean_difference": 3.96, "mean_absolute_difference_as_percent_of_the_mean_size": 14.5, "mean_absolute_difference_in_changes_between_members_as_percent_of_their_mean_size": 13.3}}}]}